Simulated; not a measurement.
{"formula": "NbVNiIr", "space_group": "Pmmm", "property": "Mössbauer parameters", "of": {"nucleus": "193Ir"}, "method": {"name": "r²SCAN", "program": "dft", "known_error": "These runs use the DFT code's usual PAW data, as the ground state did."}, "notes": ["The hyperfine field rests on the calculated magnetic order, leaves out its orbital and dipolar parts, which can be as large, and isn't given as a value. It has hardly been tested at this nucleus, and may be several times off.", "Spin–orbit coupling is left out, which can move the gradients at and beside Ir. In our tests it moved some heavy elements' by next to nothing, and Bi's in Bi₂Se₃ by over half.", "The gradients are those of the magnetic state, whose order, uneven filling of the orbitals or slight distortion can give a site a gradient or an asymmetry that the structure's symmetry forbids.", "The remaining notes are on the crystal's structure and ground state.", "r²SCAN can give a metal moments that are too large, or that the real one lacks, and can choose the wrong order."], "values": {"sites": {"Ir": {"isomer_shift_mm_per_s": 1.7, "quadrupole_splitting_mm_per_s": -0.62, "Vzz_1e21_V_per_m2": -3.95, "asymmetry": 0.35, "Vzz_axis": "along b", "contact_hyperfine_field_T": null}}}, "structure": {"cell": {"a": 3.782, "b": 3.811, "c": 3.853}, "sites": [["Nb", "1a", 0, 0, 0], ["V", "1d", 0.5, 0, 0.5], ["Ni", "1f", 0.5, 0.5, 0], ["Ir", "1g", 0, 0.5, 0.5]], "relaxed_in": "r²SCAN", "starting_structure": "a calculated one from the Alexandria database"}, "ground_state": {"method": "r²SCAN", "program": "dft", "energy_above_hull_meV_per_atom": 98, "magnetic_order": "antiferromagnetic"}, "notes_on_the_results": {"notes": ["The parameters are for atoms at rest. Velocities are for the γ ray of 73 keV. The splitting has the sign of eQVzz, for the ground level's tabulated quadrupole moment Q of +751 mb (Stone, IAEA, INDC(NDS)-0833, 2021).", "At Ir, a coarser mesh of k-points changes the quadrupole splitting by 0.03 mm/s.", "At Ir the calculation gives a contact hyperfine field of zero.", "By Löwdin's projections in the DFT code, Ir's d orbitals hold 7.95 electrons, and dxy + dx²−y² − (dxz + dyz)/2 − dz² is +0.02, with z along the axis of Vzz. These counts move charge from anions to cations, so they compare only between sites with like neighbours, and to about 0.03 electron. A positive imbalance makes Vzz more positive, but uneven p orbitals, which aren't counted, often outweigh it.", "The isomer shift is against Ir metal, from the density at the nucleus by a straight line that is fitted to the measured shifts of 7 sites. So few sites make the known error itself unsure, and five of them are complex ions, which we calculated in salts of our own choice."]}, "run_times": {"this_property": ["r²SCAN single point with electric field gradients (8 atoms, 3,564 k-points, spin-polarised): 65 s on 16 vCPUs (Intel Xeon).", "r²SCAN single point with electric field gradients on a coarser k-mesh as a check (8 atoms, 1,584 k-points, spin-polarised): 66 s on 16 vCPUs (Intel Xeon).", "r²SCAN single point (8 atoms, 2,560 k-points, spin-polarised): 2.1 min on 16 vCPUs (AMD EPYC).", "Together these used 68 vCPU-minutes."]}}